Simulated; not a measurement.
{"formula": "BaSrGe2", "space_group": "Pmc2_1", "property": "Bader charges", "method": {"name": "r²SCAN, with Bader's analysis of the density", "program": "our DFT code", "known_error": "In our tests on over 100 crystals, our DFT code's and VASP's mean charges of an element differed by 0.01 e in the median, and by about 0.3 e at most, in perchlorates, where our DFT code's match a calculation with all the electrons."}, "notes": ["Sites are numbered by element in the order of the structure's list, and are given only where an element's atoms differ by 0.05 e or more.", "A Bader charge is not an oxidation state: in a salt it's usually smaller, and in an alloy it also counts how the atoms share the space.", "Our own script averages the atoms' charges, and gives any maximum of the density on a bond between two like atoms of a non-metal or metalloid to those atoms.", "Electrons between the atoms, as in an electride, count as an atom's unless the density has a maximum there."], "values": {"mean_charges_e": {"Ba": 1.1, "Sr": 1.31, "Ge": -1.21}, "charges_of_unlike_sites_e": {"Ge1": -1.24, "Ge2": -1.18}, "mean_basin_volumes_Å3": {"Ba": 30.3, "Sr": 22.7, "Ge": 35.0}}, "structure": {"cell": {"a": 4.23, "b": 6.328, "c": 9.195}, "sites": [["Ba", "2a", 0, 0.1391, 0], ["Sr", "2b", 0.5, 0.3626, 0.3666], ["Ge", "2a", 0, 0.3745, 0.65], ["Ge", "2b", 0.5, 0.1441, 0.7098]], "relaxed_in": "r²SCAN", "starting_structure": "a calculated one from the Alexandria database"}, "ground_state": {"method": "r²SCAN", "program": "our DFT code", "energy_above_hull_meV_per_atom": 30, "magnetic_order": "none"}, "run_times": {"this_property": ["Our DFT code, r²SCAN single point with Bader charges (8 atoms, 360 k-points): 43 s on 4 vCPUs (AMD EPYC)."]}}